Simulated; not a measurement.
{"formula": "La2Au3Ge", "space_group": "Pmm2", "property": "Bader charges", "method": {"name": "r²SCAN, with Bader's analysis of the density", "program": "our DFT code", "known_error": "In our tests on over 100 crystals, our DFT code's and VASP's mean charges of an element differed by 0.01 e in the median, and by about 0.3 e at most, in perchlorates, where our DFT code's match a calculation with all the electrons."}, "notes": ["Sites are numbered by element in the order of the structure's list, and are given only where an element's atoms differ by 0.05 e or more.", "A Bader charge is not an oxidation state: in a salt it's usually smaller, and in an alloy it also counts how the atoms share the space.", "Our own script averages the atoms' charges, and gives any maximum of the density on a bond between two like atoms of a non-metal or metalloid to those atoms.", "Electrons between the atoms, as in an electride, count as an atom's unless the density has a maximum there.", "The values leave out spin–orbit coupling."], "values": {"mean_charges_e": {"La": 1.66, "Au": -0.94, "Ge": -0.49}, "charges_of_unlike_sites_e": {"Au1": -0.89, "Au2": -1.01, "Au3": -0.92}, "mean_basin_volumes_Å3": {"La": 21.7, "Au": 26.1, "Ge": 22.4}}, "structure": {"cell": {"a": 3.845, "b": 4.551, "c": 8.231}, "sites": [["La", "1a", 0, 0, 0], ["La", "1b", 0, 0.5, 0.4985], ["Au", "1c", 0.5, 0, 0.3399], ["Au", "1c", 0.5, 0, 0.6765], ["Au", "1d", 0.5, 0.5, 0.1505], ["Ge", "1d", 0.5, 0.5, 0.8294]], "relaxed_in": "r²SCAN", "starting_structure": "a calculated one from the Alexandria database"}, "ground_state": {"method": "r²SCAN", "program": "our DFT code", "energy_above_hull_meV_per_atom": 30, "magnetic_order": "none"}, "notes_on_the_results": {"notes": ["The remaining notes are on the crystal's structure and ground state.", "Another structure of this formula, one from Alexandria in space group Fmmm, lies 12 meV per atom below the crystal."]}, "run_times": {"this_property": ["Our DFT code, r²SCAN single point with Bader charges (6 atoms, 630 k-points): 30 s on 4 vCPUs (Intel Xeon)."]}}